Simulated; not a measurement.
{"formula": "RbFe2Br6", "space_group": "C2", "property": "electric field gradients and quadrupole couplings", "method": {"name": "r²SCAN+U+rVV10 (U = 2.5 eV on Fe)", "program": "dft", "known_error": "In our tests on 74 crystals, none a known magnet or with a U, 83 quadrupole couplings lay typically 10% from the measured ones, but small ones can be far off, and in four salts with nearly degenerate d orbitals Fe's Mössbauer splittings were mostly 1.6 to 3 times too large."}, "notes": ["The gradients are for atoms at rest. Vzz is the tensor's principal value of largest size. A coupling is the size of eQVzz/h, for the isotope's tabulated quadrupole moment Q (Stone, IAEA, INDC(NDS)-0833, 2021). A site's number counts its element's sites in the structure's order.", "The gradients are those of the magnetic state, whose order, uneven filling of the orbitals or slight distortion can give a site a gradient or an asymmetry that the structure's symmetry forbids. Where it makes a site's atoms differ, the largest is given. An NQR line leaves out the hyperfine field of that order, which would split it.", "The remaining notes are on the crystal's structure and ground state.", "In our tests on five chlorides and bromides, the gap in r²SCAN with a U was up to 1.5 eV too narrow.", "r²SCAN+U+rVV10 can choose the wrong magnetic order, or give one to a crystal that really has none.", "With a U, an order of the d orbitals can distort a crystal far more than it really does."], "caution": "Some of these results are doubtful; see the notes after them.", "values": {"sites": {"Rb1": {"Vzz_1e21_V_per_m2": 1.43, "asymmetry": 0.57, "isotope": "87Rb", "quadrupole_coupling_size_MHz": 4.62, "highest_NQR_line_MHz": 2.44}, "Rb2": {"Vzz_1e21_V_per_m2": -2.9, "asymmetry": 0.24, "isotope": "87Rb", "quadrupole_coupling_size_MHz": 9.36, "highest_NQR_line_MHz": 4.73}, "Fe1": {"Vzz_1e21_V_per_m2": -2.85, "asymmetry": 0.87}, "Fe2": {"Vzz_1e21_V_per_m2": 13.6, "asymmetry": 0.22}, "Br1": {"Vzz_1e21_V_per_m2": 20.4, "asymmetry": 0.13, "Vzz_axis": "towards a neighbouring Fe", "isotope": "79Br", "quadrupole_coupling_size_MHz": 152, "highest_NQR_line_MHz": 76.2}, "Br2": {"Vzz_1e21_V_per_m2": 21.6, "asymmetry": 0.13, "Vzz_axis": "towards a neighbouring Fe", "isotope": "79Br", "quadrupole_coupling_size_MHz": 162, "highest_NQR_line_MHz": 81.0}, "Br3": {"Vzz_1e21_V_per_m2": 16.4, "asymmetry": 0.19, "Vzz_axis": "towards a neighbouring Fe", "isotope": "79Br", "quadrupole_coupling_size_MHz": 122, "highest_NQR_line_MHz": 61.5}, "Br4": {"Vzz_1e21_V_per_m2": 20.5, "asymmetry": 0.87, "Vzz_axis": "at 17° to its shortest bond (to Fe)", "isotope": "79Br", "quadrupole_coupling_size_MHz": 153, "highest_NQR_line_MHz": 85.7}, "Br5": {"Vzz_1e21_V_per_m2": 22.1, "asymmetry": 0.15, "Vzz_axis": "towards a neighbouring Fe", "isotope": "79Br", "quadrupole_coupling_size_MHz": 165, "highest_NQR_line_MHz": 82.8}, "Br6": {"Vzz_1e21_V_per_m2": 18.3, "asymmetry": 0.94, "Vzz_axis": "at 17° to its shortest bond (to Fe)", "isotope": "79Br", "quadrupole_coupling_size_MHz": 136, "highest_NQR_line_MHz": 77.5}}}, "structure": {"cell": {"a": 13.535, "b": 15.071, "c": 6.418, "beta": 98.19}, "sites": [["Rb", "2a", 0, 0, 0], ["Rb", "2b", 0, 0.2463, 0.5], ["Fe", "4c", 0.1904, 0.6998, 0.9676], ["Fe", "4c", 0.1925, 0.541, 0.4522], ["Br", "4c", 0.1013, 0.4221, 0.2836], ["Br", "4c", 0.1196, 0.8243, 0.7955], ["Br", "4c", 0.1289, 0.0418, 0.4993], ["Br", "4c", 0.1298, 0.5644, 0.8061], ["Br", "4c", 0.1344, 0.2041, 0.0058], ["Br", "4c", 0.1399, 0.6953, 0.3088]], "relaxed_in": "r²SCAN+U+rVV10 (U = 2.5 eV on Fe)", "starting_structure": "a calculated one from the Alexandria database"}, "ground_state": {"method": "r²SCAN+U+rVV10", "program": "dft", "energy_above_hull_meV_per_atom": 92, "magnetic_order": "antiferromagnetic"}, "notes_on_the_results": {"notes": ["By Löwdin's projections, Br2's p orbital along the axis of Vzz holds 1.71 electrons, and the two across it 1.89 each on average; Br4's p orbital along the axis of Vzz holds 1.72 electrons, and the two across it 1.88 each on average; Br5's p orbital along the axis of Vzz holds 1.73 electrons, and the two across it 1.91 each on average. These counts move charge from anions to cations, so they compare only between sites with like neighbours, and to about 0.03 electron. In our tests an imbalance of under 0.2 electron followed the gradient poorly.", "Where the asymmetry is near 1, Vzz's sign and axis say little.", "The remaining notes are on the crystal's structure and ground state.", "The crystal's relaxation began in space group C2/c with 18 atoms in the primitive cell, and didn't keep that symmetry.", "The electrons with a U may settle in several states, and this is the lowest that a search found in this cell."]}, "run_times": {"this_property": ["r²SCAN+U+rVV10 single point with electric field gradients (36 atoms, 40 k-points, spin-polarised): 6.4 min on 16 vCPUs (Intel Xeon).", "r²SCAN+U+rVV10 single point (36 atoms, 40 k-points, spin-polarised): 8.0 min on 16 vCPUs (Intel Xeon).", "Together these used 3.8 vCPU-hours."]}}